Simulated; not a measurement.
{"formula": "Sr3Lu2O6", "space_group": "I4/mmm", "property": "large polarons", "method": {"name": "r²SCAN, by Fröhlich's model and Feynman's solution of it, from the band masses, the Born charges and the vibrations at Γ", "program": "dft", "known_error": "In our tests on six simple semiconductors and halides, the electrons' coupling lay within 20% of the value that follows from measurements in five (listed by Devreese, arXiv:cond-mat/0004497) and was half of it in CuCl (whose measured phonon we took from memory), and holes, edges of d or f bands and compounds of Pb, Bi or Po weren't tested."}, "notes": ["The remaining notes are on the crystal's structure and ground state.", "The gap in r²SCAN is typically 20 to 30% too narrow, by our tests."], "caution": "Some of these results are doubtful; see the notes after them.", "structure": {"cell": {"a": 4.215, "c": 20.238}, "sites": [["Sr", "2a", 0, 0, 0], ["Sr", "4e", 0, 0, 0.1819], ["Lu", "4e", 0, 0, 0.3996], ["O", "4e", 0, 0, 0.2982], ["O", "8g", 0, 0.5, 0.0806]], "relaxed_in": "r²SCAN", "starting_structure": "a guess, made by putting other elements into a structure that a learned potential had relaxed, and scaling its cell"}, "values": {"electron_frohlich_coupling": null, "electron_polaron_binding_meV": null, "electron_polaron_mass_m_e": null, "hole_frohlich_coupling": null, "hole_polaron_binding_meV": null, "hole_polaron_mass_m_e": null, "mean_longitudinal_polar_phonon_meV": null}, "ground_state": {"method": "r²SCAN", "program": "dft", "energy_above_hull_meV_per_atom": 125, "magnetic_order": "none"}, "notes_on_the_results": {"notes": ["A vibration at Γ is imaginary, at 56i cm⁻¹, so the crystal would distort. That vibration's kinetic energy is 49% Sr and 48% O. The model can't be solved with that vibration. ε∞, which doesn't depend on the vibrations, is 3.68."]}, "run_times": {"this_property": ["r²SCAN DFPT Γ-point phonons, permittivity and Born charges with their ground state (11 atoms, 64 k-points, further k-points of its own for the field's response): 21 s on 16 vCPUs (AMD EPYC).", "r²SCAN single point with band energies, 3 runs (11 atoms, 64 k-points): from 6 s (bands at 5 k-points) to 24 s (bands at 49 k-points) on 4 vCPUs (AMD EPYC), summing to 42 s.", "Together these used 8.4 vCPU-minutes."]}}